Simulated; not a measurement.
{"formula": "Cd4TeSeS2", "space_group": "I-42m", "property": "Seebeck coefficient against doping and temperature", "of": {"carriers": "electrons"}, "method": {"name": "Boltzmann equation at a constant relaxation time, on HSE06's bands with spin–orbit coupling, as our own script fitted them to its levels and r²SCAN's", "program": "The DFT code and BoltzTraP2 26.3.1"}, "notes": ["BoltzTraP2 interpolated the bands from 98 k-points that symmetry leaves distinct, and misses further points near the edges by about 1 meV.", "Each mass is that of one parabolic band with as many electrons and the same conductivity or Seebeck coefficient.", "The values without an axis are for grains of all orientations side by side.", "While one sign of carrier conducts, the coefficient depends on how the relaxation time changes with energy, and not on its length. The second set of values has scattering in proportion to the density of states, which in doped crystals missed measurements by more, nearly always falling short, and sometimes had the wrong sign.", "The highest power factor is sought among the dopings of 10¹⁷ to 10²¹ per cm³ that give the coefficient the carriers' own sign, and leave the Fermi level within 0.5 eV of the gap.", "Doping only moves the Fermi level in the static crystal's bands, which is crude at 10²¹ per cm³. Phonon drag and polarons are left out, and whether the crystal can be so doped or so heated isn't calculated.", "The remaining notes are on the crystal's structure and ground state.", "Without spin–orbit coupling, a narrow gap in r²SCAN+rVV10 of a compound of Sb, Te, Hg or Tl can be too wide as well as too narrow.", "With spin–orbit coupling a gap in r²SCAN+rVV10 is usually too narrow, so it needn't be nearer the real one than the gap without."], "caution": "Some of these results are doubtful; see the notes after them.", "values": {"net_doping_per_cm3": [1e+18, 1e+19, 1e+20, 1e+21], "seebeck_coefficient_microvolt_per_K": {"300 K": [-241, -86, -24, null], "600 K": [-331, -152, -47, null], "900 K": [-388, -201, -71, null]}, "seebeck_coefficient_with_scattering_by_density_of_states_microvolt_per_K": {"300 K": [-191, -52, -7, null], "600 K": [-275, -103, -14, null], "900 K": [-327, -143, -25, null]}, "seebeck_coefficient_by_axis_microvolt_per_K": {"a": {"300 K": [-240, -86, -24, null], "600 K": [-331, -152, -47, null], "900 K": [-388, -201, -70, null]}, "c": {"300 K": [-241, -87, -24, null], "600 K": [-332, -153, -48, null], "900 K": [-389, -202, -71, null]}}, "conductivity_over_relaxation_time_1e18_per_ohm_m_s": {"300 K": [0.2, 1.8, 13, null], "600 K": [0.18, 1.7, 13, null], "900 K": [0.17, 1.6, 12, null]}, "conductivity_over_relaxation_time_by_axis_1e18_per_ohm_m_s": {"a": {"300 K": [0.19, 1.8, 13, null], "600 K": [0.18, 1.7, 12, null], "900 K": [0.16, 1.6, 12, null]}, "c": {"300 K": [0.2, 1.8, 13, null], "600 K": [0.19, 1.8, 13, null], "900 K": [0.17, 1.6, 13, null]}}, "undoped_seebeck_coefficient_microvolt_per_K": {"900 K": -582}, "undoped_seebeck_coefficient_with_scattering_by_density_of_states_microvolt_per_K": {"900 K": -814}, "undoped_seebeck_coefficient_by_axis_microvolt_per_K": {"a": {"900 K": -549}, "c": {"900 K": -650}}, "undoped_conductivity_over_relaxation_time_1e18_per_ohm_m_s": {"900 K": 0.00055}, "undoped_conductivity_over_relaxation_time_by_axis_1e18_per_ohm_m_s": {"a": {"900 K": 0.00055}, "c": {"900 K": 0.00054}}, "undoped_carriers_of_each_sign_per_cm3": {"900 K": 2800000000000000.0}, "fermi_level_above_the_conduction_band_bottom_eV": {"300 K": [0.0, 0.11, 0.45, null], "600 K": [-0.06, 0.09, 0.44, null], "900 K": [-0.15, 0.05, 0.43, null]}, "conductivity_mass_in_electron_masses": {"300 K": [0.14, 0.16, 0.22, null], "600 K": [0.16, 0.17, 0.22, null], "900 K": [0.17, 0.18, 0.23, null]}, "seebeck_mass_in_electron_masses": {"300 K": [0.14, 0.14, 0.17, null], "600 K": [0.14, 0.14, 0.17, null], "900 K": [0.15, 0.15, 0.17, null]}, "highest_power_factor_over_relaxation_time_1e10_W_per_m_K2_s": {"300 K": 1.5, "600 K": 4.0, "900 K": 7.2}, "doping_at_that_power_factor_per_cm3": {"300 K": 4e+18, "600 K": 1e+19, "900 K": 3e+19}, "seebeck_coefficient_at_that_power_factor_microvolt_per_K": {"300 K": -134, "600 K": -133, "900 K": -136}, "gap_of_these_bands_eV": 1.44}, "structure": {"cell": {"a": 6.09, "c": 12.104}, "sites": [["Cd", "8i", 0.2392, 0.2392, 0.3644], ["Te", "2a", 0, 0, 0], ["Se", "2b", 0, 0, 0.5], ["S", "4d", 0, 0.5, 0.25]], "relaxed_in": "r²SCAN+rVV10", "starting_structure": "a calculated one from the Alexandria database"}, "ground_state": {"method": "r²SCAN+rVV10", "program": "dft", "energy_above_hull_meV_per_atom": 24, "magnetic_order": "none"}, "notes_on_the_results": {"notes": ["The bands are r²SCAN's, corrected by a fit to HSE06's own levels at 35 k-points. Near the edges the fit misses a point that is left out of it by about 1 meV, on average.", "The bands have a gap of 1.44 eV, against a gap of 1.00 eV in r²SCAN with spin–orbit coupling.", "Within 0.3 eV of their bottom, the conduction bands have minima at Γ (one valley).", "The undoped values hang on the gap, and the coefficient above all on the assumption that electrons and holes have the same relaxation time. At 900 K they hold only for a perfect crystal, since a real one's defects can outnumber so few carriers. At 900 K the coefficient can be tens of μV/K off, since the sums count no state over 18 kT from the Fermi level. At 300 and 600 K the gap is too wide for the sums to give them.", "A null Seebeck coefficient at one doping is where the Fermi level would lie over 0.5 eV beyond the gap, which wasn't calculated."], "on_the_method": {"known_error": "In our only tests with gaps over 1 eV in r²SCAN, on three oxides and TiCoSb, whose gaps reach 2.2 eV, it fell short of all 14 measured coefficients, typically by a third."}}, "run_times": {"this_property": ["r²SCAN single point, 2 runs (8 atoms): 6 s (75 k-points) and 24 s (200 k-points) on 4 vCPUs.", "r²SCAN single point with band energies, 2 runs (8 atoms, 75 k-points): 11 s (bands at 49 k-points) and 15 s (bands at 3 k-points) on 4 vCPUs (Intel Xeon).", "r²SCAN+SOC single point with band energies, 4 runs (8 atoms, 75 k-points): from 19 s (bands at 27 k-points) to 57 s (bands at 59 k-points) on 16 vCPUs (AMD EPYC), summing to 1.9 min.", "r²SCAN+SOC single point with band energies (8 atoms, 75 k-points, bands at 5 k-points): 26 s on 4 vCPUs (AMD EPYC).", "Gaussian-process model of a hybrid's correction to the bands, 3 runs: 1 to 2 s each on 4 vCPUs (AMD EPYC), summing to 4 s.", "HSE06+SOC single point with band energies, 2 runs (8 atoms, 16 k-points, light settings): 2.9 min (bands at 12 k-points) and 4.9 min (bands at 18 k-points) on 16 vCPUs (AMD EPYC).", "BoltzTraP2, band interpolation and Boltzmann transport (8 atoms, 8 bands, 98 irreducible k-points): 10 s on 4 vCPUs (AMD EPYC).", "BoltzTraP2, band interpolation and search for valleys (8 atoms, 8 bands, 98 irreducible k-points): 9 s on 4 vCPUs (AMD EPYC).", "Together these used 2.7 vCPU-hours."]}}